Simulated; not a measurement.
{"material": "monolayer GeS on HfN(100)", "family": "contacts to monolayer semiconductors", "design": {"channel": "GeS", "contact": "HfN", "face": null}, "system": "monolayer GeS on HfN(100)", "channel": "GeS", "contact": "HfN", "contact_structure": "rock salt", "contact_face": "(100)", "method": "One unstrained sheet on a slab of the contact, relaxed in r²SCAN+rVV10 by our DFT code, with 0.1 eV of Gaussian smearing, from a structure that the learned potential PET-MAD had chosen and relaxed. The free sheet's HSE06 band edges, with spin–orbit shifts from r²SCAN in VASP, are placed by the electrostatic potential at the sheet's innermost atoms. The values are the cells' weighted mean.", "check_against_measurements": {"summary": "Against published spectra of 18 monolayers on clean conductors (such as those of Bruix et al.), hole barriers were 0.20 eV off (root mean square, and 0.64 at worst), and the change from one channel to another 0.13 eV off, while three monolayer transistors' electron barriers (Xing et al. and Liu et al.) were 0.16 to 0.63 eV under the calculated ones. The change from one contact to another is much less sure: in those spectra it was 0.23 eV off, no better than predicting no change (0.20), and in devices, mostly of thicker flakes that were calculated as one sheet, it was 0.34 eV off against 0.42, a gain that rests on one laboratory's series, with only 5 of 14 large calculated changes measured at half their size or more. One more measured contact gave no result, as its relaxation didn't settle. A later comparison, with one spectrum each of MoSSe, WSSe, PtTe₂, phosphorene, arsenene and PbI₂ (such as that of Sakano et al.), was worse: their hole barriers were 0.38 eV off (0.73 for phosphorene), and a change of channel 0.41 eV, against 0.73 for predicting none. Beyond those, only the dichalcogenides of Mo and W, PtSe₂, InSe and GaSe were compared. The other properties, the metallic compounds and most of the other contacts weren't.", "properties": {"electron barrier": {"bar": "missed, with an error of 0.23 eV in a change of contact in spectra, against 0.20 for predicting no change, though it met the bar in devices and, over all the spectra, for a change of channel", "least_change_taken_as_resolved": "0.45 eV"}, "hole barrier": {"bar": "missed, with an error of 0.23 eV in a change of contact in spectra, against 0.20 for predicting no change, though it met the bar in devices and, over all the spectra, for a change of channel", "least_change_taken_as_resolved": "0.45 eV"}}, "failed": {"a barrier's change between two contacts, against spectra": "an error in a change of 0.23 eV, against a bar of 0.40 and 0.20 for predicting no change, though it beat that against devices"}}, "limits": "This is an ideal, clean and static contact to an undoped sheet, unlike a metal that is evaporated straight onto one. The free sheet's edges are moved rigidly, which leaves out the contact's screening of the gap and the mixing of their states. Barriers read from transistors can be far lower. Only pure Fe, Co and Ni have spin, and no charge density wave is looked for, though a contact's free top layer can relax into one. The sheet can shift one thin slab's work function by up to about 0.3 eV.", "caution": "Some of these results are doubtful; see the notes after them.", "definitions": "The electron barrier is the sheet's conduction edge less the Fermi level, and the hole barrier the Fermi level less its valence edge. The spacing is between the two facing planes of atoms. The work of separation parts the two without letting either relax.", "free_sheet": {"structure": "puckered", "lattice_A": [3.532, 4.607], "ionisation_energy_eV": 5.555, "electron_affinity_eV": 3.155}, "values": {"electron_barrier_eV": 0.607, "hole_barrier_eV": 1.792, "work_function_of_slab_underside_eV": 2.281, "vacuum_level_change_on_adding_sheet_eV": 1.612, "rigid_work_of_separation_J_per_m2": 1.967, "spacing_between_outer_planes_A": 2.789}, "cells": [{"contact_thickness": "4 planes", "contact_strains": [0.0204, -0.022], "area_A2": 81.37, "weight": 0.5, "values": {"electron_barrier_eV": 0.909, "hole_barrier_eV": 1.49, "work_function_of_slab_underside_eV": 2.265, "vacuum_level_change_on_adding_sheet_eV": 1.807, "rigid_work_of_separation_J_per_m2": 2.473, "spacing_between_outer_planes_A": 2.745}, "largest_force_eV_per_A": 0.026, "structure_from_learned_potential": {"cell_A": [[0.0, 4.607, 0.0], [-17.662, 0.0, 0.0], [0.0, 0.0, 26.806]], "symbols": ["Ge", "Ge", "S", "S", "Ge", "Ge", "S", "S", "Ge", "Ge", "S", "S", "Ge", "Ge", "S", "S", "Ge", "Ge", "S", "S", "Hf", "Hf", "Hf", "Hf", "Hf", "Hf", "Hf", "Hf", "N", "N", "N", "N", "N", "N", "N", "N", "Hf", "Hf", "Hf", "Hf", "Hf", "Hf", "Hf", "Hf", "N", "N", "N", "N", "N", "N", "N", "N", "Hf", "Hf", "Hf", "Hf", "Hf", "Hf", "Hf", "Hf", "N", "N", "N", "N", "N", "N", "N", "N", "Hf", "Hf", "Hf", "Hf", "Hf", "Hf", "Hf", "Hf", "N", "N", "N", "N", "N", "N", "N", "N"], "positions_A": [[-14.127, -0.567, 16.792], [-12.888, 1.718, 19.788], [-14.575, 0.114, 19.09], [-12.66, 2.359, 17.478], [-11.024, -0.472, 17.316], [-9.185, 1.714, 19.806], [-11.035, 0.151, 19.642], [-9.398, 2.361, 17.495], [-7.936, -0.56, 16.799], [-5.815, 1.76, 19.163], [-7.49, 0.116, 19.1], [-6.046, 2.482, 16.756], [-4.173, -0.629, 16.54], [-2.207, 1.714, 19.008], [-4.008, 0.16, 18.762], [-2.206, 2.501, 16.654], [-0.236, -0.63, 16.54], [1.405, 1.756, 19.155], [-0.399, 0.159, 18.76], [1.638, 2.479, 16.751], [-2.206, 2.304, 13.856], [-0.009, 0.02, 13.816], [-6.605, 2.303, 13.863], [-4.405, 0.02, 13.816], [-11.037, 2.296, 13.808], [-8.815, -0.003, 13.85], [-15.469, 2.302, 13.863], [-13.262, -0.004, 13.85], [-17.67, 2.299, 13.839], [-15.47, 0.009, 13.862], [-4.405, 2.3, 13.839], [-2.206, 0.01, 13.841], [-8.826, 2.29, 13.901], [-6.606, 0.009, 13.862], [-13.249, 2.289, 13.899], [-11.038, 0.006, 13.903], [-2.208, 0.0, 11.575], [0.0, 2.303, 11.575], [-6.623, 0.0, 11.575], [-4.416, 2.303, 11.575], [-11.039, 0.0, 11.575], [-8.831, 2.303, 11.575], [-15.455, 0.0, 11.575], [-13.247, 2.303, 11.575], [0.0, 0.0, 11.683], [-15.455, 2.303, 11.683], [-4.416, 0.0, 11.683], [-2.208, 2.303, 11.683], [-8.831, 0.0, 11.683], [-6.623, 2.303, 11.683], [-13.247, 0.0, 11.683], [-11.039, 2.303, 11.683], [-2.208, 2.303, 9.378], [0.0, 0.0, 9.378], [-6.623, 2.303, 9.378], [-4.416, 0.0, 9.378], [-11.039, 2.303, 9.378], [-8.831, 0.0, 9.378], [-15.455, 2.303, 9.378], [-13.247, 0.0, 9.378], [0.0, 2.303, 9.299], [-15.455, 0.0, 9.299], [-4.416, 2.303, 9.299], [-2.208, 0.0, 9.299], [-8.831, 2.303, 9.299], [-6.623, 0.0, 9.299], [-13.247, 2.303, 9.299], [-11.039, 0.0, 9.299], [-2.208, 0.0, 7.187], [0.0, 2.303, 7.187], [-6.623, 0.0, 7.187], [-4.416, 2.303, 7.187], [-11.039, 0.0, 7.187], [-8.831, 2.303, 7.187], [-15.455, 0.0, 7.187], [-13.247, 2.303, 7.187], [-17.662, 0.0, 7.0], [-15.455, 2.303, 7.0], [-4.416, 0.0, 7.0], [-2.208, 2.303, 7.0], [-8.831, 0.0, 7.0], [-6.623, 2.303, 7.0], [-13.247, 0.0, 7.0], [-11.039, 2.303, 7.0]]}, "structure_after_dft": {"cell_A": [[0.0, 4.607, 0.0], [-17.662, 0.0, 0.0], [0.0, 0.0, 26.806]], "symbols": ["Ge", "Ge", "S", "S", "Ge", "Ge", "S", "S", "Ge", "Ge", "S", "S", "Ge", "Ge", "S", "S", "Ge", "Ge", "S", "S", "Hf", "Hf", "Hf", "Hf", "Hf", "Hf", "Hf", "Hf", "N", "N", "N", "N", "N", "N", "N", "N", "Hf", "Hf", "Hf", "Hf", "Hf", "Hf", "Hf", "Hf", "N", "N", "N", "N", "N", "N", "N", "N", "Hf", "Hf", "Hf", "Hf", "Hf", "Hf", "Hf", "Hf", "N", "N", "N", "N", "N", "N", "N", "N", "Hf", "Hf", "Hf", "Hf", "Hf", "Hf", "Hf", "Hf", "N", "N", "N", "N", "N", "N", "N", "N"], "positions_A": [[-13.271, 0.217, 16.733], [-12.807, 1.373, 19.987], [-14.497, -0.092, 18.767], [-12.707, 2.184, 17.692], [-11.035, -1.173, 16.475], [-9.271, 1.371, 19.987], [-11.039, -0.131, 19.932], [-9.373, 2.191, 17.696], [-8.806, 0.232, 16.73], [-5.958, 1.628, 18.886], [-7.58, -0.088, 18.762], [-5.888, 2.248, 16.57], [-4.182, -0.81, 16.517], [-2.207, 1.454, 18.911], [-4.033, -0.078, 18.695], [-2.207, 2.347, 16.561], [-0.232, -0.81, 16.518], [1.542, 1.625, 18.887], [-0.383, -0.08, 18.696], [1.473, 2.248, 16.572], [-2.208, 2.285, 13.868], [-0.006, 0.02, 13.838], [-6.621, 2.289, 13.934], [-4.409, 0.02, 13.837], [-11.039, 2.303, 13.902], [-8.826, -0.012, 13.919], [-15.458, 2.289, 13.933], [-13.252, -0.012, 13.918], [-17.677, 2.282, 13.78], [-15.477, -0.017, 13.812], [-4.401, 2.282, 13.78], [-2.208, 0.008, 13.803], [-8.817, 2.306, 13.841], [-6.601, -0.018, 13.812], [-13.261, 2.305, 13.843], [-11.04, 0.05, 13.772], [-2.208, 0.0, 11.556], [0.0, 2.303, 11.556], [-6.623, 0.0, 11.556], [-4.416, 2.303, 11.556], [-11.039, 0.0, 11.556], [-8.831, 2.303, 11.556], [-15.455, 0.0, 11.556], [-13.247, 2.303, 11.556], [0.0, 0.0, 11.7], [-15.455, 2.303, 11.7], [-4.416, 0.0, 11.7], [-2.208, 2.303, 11.7], [-8.831, 0.0, 11.7], [-6.623, 2.303, 11.7], [-13.247, 0.0, 11.7], [-11.039, 2.303, 11.7], [-2.208, 2.303, 9.396], [0.0, 0.0, 9.396], [-6.623, 2.303, 9.396], [-4.416, 0.0, 9.396], [-11.039, 2.303, 9.396], [-8.831, 0.0, 9.396], [-15.455, 2.303, 9.396], [-13.247, 0.0, 9.396], [0.0, 2.303, 9.295], [-15.455, 0.0, 9.295], [-4.416, 2.303, 9.295], [-2.208, 0.0, 9.295], [-8.831, 2.303, 9.295], [-6.623, 0.0, 9.295], [-13.247, 2.303, 9.295], [-11.039, 0.0, 9.295], [-2.208, 0.0, 7.205], [0.0, 2.303, 7.205], [-6.623, 0.0, 7.205], [-4.416, 2.303, 7.205], [-11.039, 0.0, 7.205], [-8.831, 2.303, 7.205], [-15.455, 0.0, 7.205], [-13.247, 2.303, 7.205], [-17.662, 0.0, 7.029], [-15.455, 2.303, 7.029], [-4.416, 0.0, 7.029], [-2.208, 2.303, 7.029], [-8.831, 0.0, 7.029], [-6.623, 2.303, 7.029], [-13.247, 0.0, 7.029], [-11.039, 2.303, 7.029]]}}, {"contact_thickness": "5 planes", "contact_strains": [0.0204, -0.022], "area_A2": 81.37, "weight": 0.5, "values": {"electron_barrier_eV": 0.305, "hole_barrier_eV": 2.094, "work_function_of_slab_underside_eV": 2.297, "vacuum_level_change_on_adding_sheet_eV": 1.417, "rigid_work_of_separation_J_per_m2": 1.461, "spacing_between_outer_planes_A": 2.834}, "largest_force_eV_per_A": 0.04, "structure_from_learned_potential": {"cell_A": [[0.0, 4.607, 0.0], [-17.662, 0.0, 0.0], [0.0, 0.0, 29.091]], "symbols": ["Ge", "Ge", "S", "S", "Ge", "Ge", "S", "S", "Ge", "Ge", "S", "S", "Ge", "Ge", "S", "S", "Ge", "Ge", "S", "S", "Hf", "Hf", "Hf", "Hf", "Hf", "Hf", "Hf", "Hf", "N", "N", "N", "N", "N", "N", "N", "N", "Hf", "Hf", "Hf", "Hf", "Hf", "Hf", "Hf", "Hf", "N", "N", "N", "N", "N", "N", "N", "N", "Hf", "Hf", "Hf", "Hf", "Hf", "Hf", "Hf", "Hf", "N", "N", "N", "N", "N", "N", "N", "N", "Hf", "Hf", "Hf", "Hf", "Hf", "Hf", "Hf", "Hf", "N", "N", "N", "N", "N", "N", "N", "N", "Hf", "Hf", "Hf", "Hf", "Hf", "Hf", "Hf", "Hf", "N", "N", "N", "N", "N", "N", "N", "N"], "positions_A": [[-20.748, 1.745, 19.068], [-19.517, 4.032, 22.07], [-21.201, 2.427, 21.366], [-19.283, 4.673, 19.762], [-17.648, 1.843, 19.61], [-15.802, 4.023, 22.091], [-17.659, 2.466, 21.934], [-16.024, 4.675, 19.784], [-14.564, 1.75, 19.075], [-12.434, 4.071, 21.433], [-14.109, 2.428, 21.376], [-12.675, 4.792, 19.029], [-10.8, 1.675, 18.805], [-8.83, 4.021, 21.272], [-10.631, 2.469, 21.025], [-8.828, 4.814, 18.922], [-6.855, 1.677, 18.807], [-5.221, 4.068, 21.428], [-7.022, 2.468, 21.027], [-4.98, 4.791, 19.026], [-2.222, 2.3, 16.124], [0.002, -0.007, 16.078], [-6.632, 2.324, 16.088], [-4.429, -0.0, 16.138], [-11.028, 2.324, 16.088], [-8.829, 0.002, 16.131], [-15.439, 2.301, 16.124], [-13.23, -0.0, 16.138], [-17.661, 2.309, 16.191], [-15.45, -0.013, 16.19], [-4.431, 2.312, 16.147], [-2.208, -0.014, 16.188], [-8.829, 2.314, 16.125], [-6.63, -0.003, 16.124], [-13.229, 2.312, 16.148], [-11.029, -0.003, 16.124], [-2.208, 0.0, 13.872], [0.0, 2.303, 13.872], [-6.623, 0.0, 13.872], [-4.416, 2.303, 13.872], [-11.039, 0.0, 13.872], [-8.831, 2.303, 13.872], [-15.455, 0.0, 13.872], [-13.247, 2.303, 13.872], [0.0, 0.0, 13.93], [-15.455, 2.303, 13.93], [-4.416, 0.0, 13.93], [-2.208, 2.303, 13.93], [-8.831, 0.0, 13.93], [-6.623, 2.303, 13.93], [-13.247, 0.0, 13.93], [-11.039, 2.303, 13.93], [-2.208, 2.303, 11.629], [0.0, 0.0, 11.629], [-6.623, 2.303, 11.629], [-4.416, 0.0, 11.629], [-11.039, 2.303, 11.629], [-8.831, 0.0, 11.629], [-15.455, 2.303, 11.629], [-13.247, 0.0, 11.629], [0.0, 2.303, 11.614], [-15.455, 0.0, 11.614], [-4.416, 2.303, 11.614], [-2.208, 0.0, 11.614], [-8.831, 2.303, 11.614], [-6.623, 0.0, 11.614], [-13.247, 2.303, 11.614], [-11.039, 0.0, 11.614], [-2.208, 0.0, 9.368], [0.0, 2.303, 9.368], [-6.623, 0.0, 9.368], [-4.416, 2.303, 9.368], [-11.039, 0.0, 9.368], [-8.831, 2.303, 9.368], [-15.455, 0.0, 9.368], [-13.247, 2.303, 9.368], [-17.662, 0.0, 9.351], [-15.455, 2.303, 9.351], [-4.416, 0.0, 9.351], [-2.208, 2.303, 9.351], [-8.831, 0.0, 9.351], [-6.623, 2.303, 9.351], [-13.247, 0.0, 9.351], [-11.039, 2.303, 9.351], [-2.208, 2.303, 7.205], [0.0, 0.0, 7.205], [-6.623, 2.303, 7.205], [-4.416, 0.0, 7.205], [-11.039, 2.303, 7.205], [-8.831, 0.0, 7.205], [-15.455, 2.303, 7.205], [-13.247, 0.0, 7.205], [0.0, 2.303, 7.0], [-15.455, 0.0, 7.0], [-4.416, 2.303, 7.0], [-2.208, 0.0, 7.0], [-8.831, 2.303, 7.0], [-6.623, 0.0, 7.0], [-13.247, 2.303, 7.0], [-11.039, 0.0, 7.0]]}, "structure_after_dft": {"cell_A": [[0.0, 4.607, 0.0], [-17.662, 0.0, 0.0], [0.0, 0.0, 29.091]], "symbols": ["Ge", "Ge", "S", "S", "Ge", "Ge", "S", "S", "Ge", "Ge", "S", "S", "Ge", "Ge", "S", "S", "Ge", "Ge", "S", "S", "Hf", "Hf", "Hf", "Hf", "Hf", "Hf", "Hf", "Hf", "N", "N", "N", "N", "N", "N", "N", "N", "Hf", "Hf", "Hf", "Hf", "Hf", "Hf", "Hf", "Hf", "N", "N", "N", "N", "N", "N", "N", "N", "Hf", "Hf", "Hf", "Hf", "Hf", "Hf", "Hf", "Hf", "N", "N", "N", "N", "N", "N", "N", "N", "Hf", "Hf", "Hf", "Hf", "Hf", "Hf", "Hf", "Hf", "N", "N", "N", "N", "N", "N", "N", "N", "Hf", "Hf", "Hf", "Hf", "Hf", "Hf", "Hf", "Hf", "N", "N", "N", "N", "N", "N", "N", "N"], "positions_A": [[-20.823, 1.703, 18.973], [-19.492, 3.985, 21.96], [-21.21, 2.373, 21.391], [-19.302, 4.662, 19.603], [-17.66, 1.762, 19.378], [-15.83, 3.986, 21.964], [-17.661, 2.429, 21.762], [-16.018, 4.662, 19.607], [-14.498, 1.704, 18.973], [-12.452, 3.967, 21.55], [-14.112, 2.374, 21.396], [-12.683, 4.719, 18.938], [-10.862, 1.632, 18.786], [-8.83, 3.93, 21.188], [-10.665, 2.37, 20.993], [-8.83, 4.802, 18.878], [-6.801, 1.632, 18.786], [-5.208, 3.965, 21.548], [-6.995, 2.369, 20.993], [-4.978, 4.72, 18.938], [-2.232, 2.292, 16.162], [0.0, -0.016, 16.104], [-6.636, 2.325, 16.099], [-4.429, 0.002, 16.174], [-11.026, 2.325, 16.099], [-8.831, -0.012, 16.143], [-15.431, 2.291, 16.162], [-13.233, 0.002, 16.174], [-17.662, 2.31, 16.159], [-15.461, -0.031, 16.168], [-4.435, 2.319, 16.148], [-2.202, -0.031, 16.168], [-8.831, 2.31, 16.148], [-6.636, -0.008, 16.134], [-13.228, 2.319, 16.148], [-11.026, -0.008, 16.134], [-2.208, 0.0, 13.9], [0.0, 2.303, 13.9], [-6.623, 0.0, 13.9], [-4.416, 2.303, 13.9], [-11.039, 0.0, 13.9], [-8.831, 2.303, 13.9], [-15.455, 0.0, 13.9], [-13.247, 2.303, 13.9], [0.0, 0.0, 13.917], [-15.455, 2.303, 13.917], [-4.416, 0.0, 13.917], [-2.208, 2.303, 13.917], [-8.831, 0.0, 13.917], [-6.623, 2.303, 13.917], [-13.247, 0.0, 13.917], [-11.039, 2.303, 13.917], [-2.208, 2.303, 11.628], [0.0, 0.0, 11.628], [-6.623, 2.303, 11.628], [-4.416, 0.0, 11.628], [-11.039, 2.303, 11.628], [-8.831, 0.0, 11.628], [-15.455, 2.303, 11.628], [-13.247, 0.0, 11.628], [0.0, 2.303, 11.653], [-15.455, 0.0, 11.653], [-4.416, 2.303, 11.653], [-2.208, 0.0, 11.653], [-8.831, 2.303, 11.653], [-6.623, 0.0, 11.653], [-13.247, 2.303, 11.653], [-11.039, 0.0, 11.653], [-2.208, 0.0, 9.398], [0.0, 2.303, 9.398], [-6.623, 0.0, 9.398], [-4.416, 2.303, 9.398], [-11.039, 0.0, 9.398], [-8.831, 2.303, 9.398], [-15.455, 0.0, 9.398], [-13.247, 2.303, 9.398], [-17.662, 0.0, 9.385], [-15.455, 2.303, 9.385], [-4.416, 0.0, 9.385], [-2.208, 2.303, 9.385], [-8.831, 0.0, 9.385], [-6.623, 2.303, 9.385], [-13.247, 0.0, 9.385], [-11.039, 2.303, 9.385], [-2.208, 2.303, 7.246], [0.0, 0.0, 7.246], [-6.623, 2.303, 7.246], [-4.416, 0.0, 7.246], [-11.039, 2.303, 7.246], [-8.831, 0.0, 7.246], [-15.455, 2.303, 7.246], [-13.247, 0.0, 7.246], [0.0, 2.303, 7.05], [-15.455, 0.0, 7.05], [-4.416, 2.303, 7.05], [-2.208, 0.0, 7.05], [-8.831, 2.303, 7.05], [-6.623, 0.0, 7.05], [-13.247, 2.303, 7.05], [-11.039, 0.0, 7.05]]}}], "notes_on_the_results": {"notes": ["in the second cell, the atoms of the sheet's lowest plane lie from 2.64 to 3.23 Å over the contact's top plane, and the barriers are means over places that differ by up to 0.57 eV", "a bond in the sheet has changed by over 10%, so the barriers only say where the free sheet's edges would lie"]}, "run_times": ["starting structure from the learned potential PET-MAD, 2 runs (84 to 100 atoms): 73 to 91 s each on 16 vCPUs (AMD EPYC).", "r²SCAN+rVV10 relaxation in our DFT code, 3 runs (84 atoms): 595 to 5,619 s each on 16 vCPUs (AMD EPYC, Intel Xeon).", "r²SCAN+rVV10 single point in our DFT code, 2 runs (84 to 100 atoms): 155 to 198 s each on 60 vCPUs (Intel Xeon).", "r²SCAN+rVV10 single points on the whole and its two parts in our DFT code (84 atoms): 967 s on 16 vCPUs (Intel Xeon).", "r²SCAN+rVV10 relaxation in our DFT code (100 atoms): 1,174 s on 60 vCPUs (Intel Xeon).", "r²SCAN+rVV10 single points on the whole and its two parts in our DFT code (100 atoms): 395 s on 60 vCPUs (AMD EPYC)."]}